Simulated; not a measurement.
{"formula": "LiRuTeO6", "space_group": "P4_2nm", "property": "relaxed structure and formation energy", "method": {"name": "r²SCAN", "program": "dft", "known_error": "On oxides and halides in our tests, it missed measured formation enthalpies by 0.07 eV per atom and volumes by 1% on average. Its competing phases and elements may have used any of our builds. Put on one zero, their energies agreed within 0.13 meV per atom in nine of ten, but about one magnetic run in fifty ended in another state."}, "notes": ["A learned potential took the relaxation's first steps, and DFT finished it. No distortion of lower symmetry was looked for, except any that an order of spins or orbitals brings, so the crystal may be unstable against one.", "The values with spin–orbit coupling rest on a further run, with no atom moved and the spins started along c. All the others leave it out.", "The hull is built from a list of measured and predicted phases of these elements, in the same method. Most of those were relaxed by a learned potential and then loosely by DFT, which in a few left the potential's cell as it was.", "In our tests the cohesive energies of 22 transition metals missed by 0.4 eV per atom on average, and a compound carries its elements' errors in proportion.", "A label such as O1 counts that element's sites, in the structure's order.", "The formation energy is relative to bcc Li, hcp Ru, trigonal Te and O₂ molecules.", "Our list of phases has no other structure of this formula, so none was compared.", "Its gap is called direct or indirect in the zone of the magnetic cell, which is twice as large as the crystal's primitive cell and folds its bands.", "The magnetic orders were compared without spin–orbit coupling, which is strong on Ru, and can change which is lowest.", "r²SCAN can choose the wrong magnetic order, or give one to a crystal that really has none."], "caution": "Some of these results are doubtful; see the notes after them.", "values": {"formation_energy_eV_per_atom": -1.259, "energy_above_hull_meV_per_atom": 2, "cohesive_energy_eV_per_atom": 4.28, "band_gap_eV": 0.55, "gap_is_direct": false, "least_direct_gap_eV": 0.57, "density_g_per_cm3": 5.78, "volume_Å3_per_atom": 10.59, "magnetic_order": "antiferromagnetic", "kind_of_order_is_decided_in_this_method": true, "net_moment_μB_per_formula_unit": 0.0, "formation_energy_with_spin_orbit_eV_per_atom": -1.252, "band_gap_with_spin_orbit_eV": 0.55, "dimensions_of_bonding": 3, "is_polar": true, "nearest_neighbours_Å": {"Te–O": 1.91, "Ru–O": 1.92, "Li–O": 2.03}, "neighbours": {"Li": "6 O (4 at 2.03 and 2 at 2.05 Å) [LiO₆ octahedron, angles 80 to 99°]", "Ru": "6 O (2 at 1.92, 2 at 1.96 and 2 at 1.97 Å) [RuO₆ octahedron, angles 77 to 97°]", "Te": "6 O (2 at 1.91 and 4 at 1.94 Å) [TeO₆ octahedron, angles 78 to 98°]", "O1": "1 Te at 1.94 Å, 1 Ru at 1.96 Å and 1 Li at 2.05 Å", "O2": "1 Ru at 1.92 Å, 1 Te at 1.94 Å and 1 Li at 2.03 Å", "O3": "1 Te at 1.91 Å, 1 Ru at 1.97 Å and 1 Li at 2.03 Å"}, "shortest_distances_of_other_pairs_Å": {"Li–Ru": 2.91}, "lowest_mixture_of_other_formulas": [{"formula": "Ru2O5", "space_group": "C2/c", "share_of_atoms": 0.389, "formation_energy_eV_per_atom": -1.031, "structure_is_from": "Alexandria"}, {"formula": "Li2TeO4", "space_group": "P4_122", "share_of_atoms": 0.389, "formation_energy_eV_per_atom": -1.68, "structure_is_from": "the Materials Project"}, {"formula": "TeO3", "space_group": "R-3c", "share_of_atoms": 0.222, "formation_energy_eV_per_atom": -0.932, "structure_is_from": "the Materials Project"}], "energy_above_that_mixture_meV_per_atom": 2}, "structure": {"cell": {"a": 4.628, "c": 8.897}, "sites": [["Li", "2a", 0, 0, 0], ["Ru", "2a", 0, 0, 0.3275], ["Te", "2a", 0, 0, 0.6689], ["O", "4c", 0.1871, 0.1871, 0.4991], ["O", "4c", 0.2036, 0.2036, 0.1717], ["O", "4c", 0.1995, 0.1995, 0.8259]], "relaxed_in": "r²SCAN", "before_relaxation": {"source": "a calculated one from the Alexandria database", "space_group": "P4_2nm", "cell": {"a": 4.637, "c": 9.199}, "sites": [["Li", "2a", 0, 0, 0], ["Ru", "2a", 0, 0, 0.3321], ["Te", "2a", 0, 0, 0.6662], ["O", "4c", 0.1906, 0.1906, 0.4927], ["O", "4c", 0.2008, 0.2008, 0.167], ["O", "4c", 0.2037, 0.2037, 0.8255]]}}, "notes_on_the_results": {"notes": ["Through its 6 O, Li shares edges with 1 Ru and 1 Te, and corners with 4 Ru and 4 Te. Through its 6 O, Ru shares edges with 1 Li and 1 Te, and corners with 4 Li and 4 Te. Through its 6 O, Te shares edges with 1 Li and 1 Ru, and corners with 4 Li and 4 Ru.", "Without a U, the gap in r²SCAN of a compound with moments on an open d shell can be several times too narrow."]}, "run_times": {"relaxation_and_ground_state": ["The learned potential PET-MAD, first guess at the structure, which DFT may not use (18 atoms): 12 s on 4 vCPUs (Intel Xeon).", "r²SCAN single point, 7 runs (18 atoms): from 14 s (100 k-points, light settings) to 51 s (192 k-points, spin-polarised) on 4 vCPUs (Intel Xeon), summing to 3.7 min.", "r²SCAN single point, 8 runs (spin-polarised): from 10 s (36 atoms, 75 k-points, light settings) to 41 s (36 atoms, 128 k-points) on 16 vCPUs (Intel Xeon), summing to 3.0 min.", "r²SCAN relaxation, 4 runs: from 16 s (18 atoms, 192 k-points, 5 steps) to 68 s (36 atoms, 64 k-points, spin-polarised, 6 steps) on 16 vCPUs (Intel Xeon), summing to 2.6 min.", "r²SCAN relaxation (18 atoms, 100 k-points, 9 steps): 39 s on 4 vCPUs (Intel Xeon).", "r²SCAN single point with band energies, 3 runs (36 atoms, spin-polarised): from 29 s (32 k-points, bands at 7 k-points) to 74 s (128 k-points, bands at 10 k-points) on 16 vCPUs (Intel Xeon), summing to 2.8 min.", "r²SCAN+SOC single point with band energies (36 atoms, 32 k-points, bands at 7 k-points): 48 s on 16 vCPUs (Intel Xeon).", "Together these used 2.8 vCPU-hours."]}}